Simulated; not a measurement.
{"formula": "ScP2Se6", "space_group": "R3", "property": "magnetic moments under pressure", "method": {"name": "r²SCAN+rVV10, from cells of slightly less and more volume with the shape and atoms relaxed, at 0 K", "program": "dft", "known_error": "In our tests of r²SCAN on three strongly magnetic metals, the net moment's fall with pressure was within 12% of the measured one in two of them, but three times too small in YFe₂, and in 29 crystals whose d ln m/d ln V was 1 or more, another meta-GGA found no magnetic order in half, and typically differed by a factor of two in the rest."}, "notes": ["Its molecules, chains or layers are only weakly bound to one another, so the modulus, and any slope per GPa, is rough."], "caution": "The crystal's structure or ground state is in some doubt; see the notes after the results.", "values": {"log_moment_slope_with_log_volume": 0.03, "hydrostatic_bulk_modulus_GPa": 18.0}, "structure": {"cell": {"a": 6.343, "c": 20.06}, "sites": [["Sc", "3a", 0, 0, 0], ["P", "3a", 0, 0, 0.2769], ["P", "3a", 0, 0, 0.3892], ["Se", "9b", 0.0017, 0.3409, 0.7531], ["Se", "9b", 0.0037, 0.6583, 0.58]], "relaxed_in": "r²SCAN+rVV10", "starting_structure": "a calculated one from the Alexandria database"}, "ground_state": {"method": "r²SCAN+rVV10", "program": "dft", "energy_above_hull_meV_per_atom": 45, "magnetic_order": "ferromagnetic", "kind_of_order_is_decided_in_this_method": false}, "notes_on_the_results": {"notes": ["With 2% less and more volume (steps of 0.02 in ln V), and the shape and atoms relaxed, in the same magnetic order, the pressure changes by +0.39 and −0.33 GPa, which is a bulk modulus of 18.0 GPa. Each 1% of volume changes a by 0.21% and c by 0.58%.", "The integral of the spin density's size, which is 0.12 μB per atom, changes by −0.11% when squeezed and by +0.02% when stretched, so d ln m/d ln V is 0.03. The net moment changes by +0.002 and −0.002 μB per formula unit.", "The remaining notes are on the crystal's structure and ground state.", "The magnetic order is undecided, since the lowest states are too close to rank with confidence. DFT often gives a metal weak moments that the real one lacks, so this one's may not be real."]}, "run_times": {"this_property": ["r²SCAN+rVV10 relaxation in a fixed cell, 5 runs (9 atoms, 432 k-points, spin-polarised): from 29 s (1 step) to 78 s (5 steps) on 16 vCPUs (AMD EPYC), summing to 4.3 min."]}}